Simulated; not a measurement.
{"formula": "LaPt2Zn", "space_group": "R-3m", "property": "Bader charges", "method": {"name": "r²SCAN, with Bader's analysis of the density", "program": "our DFT code", "known_error": "In our tests on over 100 crystals, our DFT code's and VASP's mean charges of an element differed by 0.01 e in the median, and by about 0.3 e at most, in perchlorates, where our DFT code's match a calculation with all the electrons."}, "notes": ["A Bader charge is not an oxidation state: in a salt it's usually smaller, and in an alloy it also counts how the atoms share the space.", "Our own script averages the atoms' charges, and gives any maximum of the density on a bond between two like atoms of a non-metal or metalloid to those atoms.", "Electrons between the atoms, as in an electride, count as an atom's unless the density has a maximum there.", "The values leave out spin–orbit coupling."], "values": {"mean_charges_e": {"La": 1.67, "Pt": -1.06, "Zn": 0.46}, "mean_basin_volumes_Å3": {"La": 21.1, "Pt": 24.2, "Zn": 13.3}}, "structure": {"cell": {"a": 4.366, "c": 15.037}, "sites": [["La", "3a", 0, 0, 0], ["Pt", "6c", 0, 0, 0.2102], ["Zn", "3b", 0, 0, 0.5]], "relaxed_in": "r²SCAN", "starting_structure": "a calculated one from the Alexandria database"}, "ground_state": {"method": "r²SCAN", "program": "our DFT code", "energy_above_hull_meV_per_atom": 25, "magnetic_order": "none"}, "run_times": {"this_property": ["Our DFT code, r²SCAN single point with Bader charges (4 atoms, 2,700 k-points): 18 s on 4 vCPUs (AMD EPYC)."]}}